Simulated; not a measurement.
{"material": "amorphous Sb₂₇S₇₃", "nominal_atomic_percent": {"S": 73.0, "Sb": 27.0}, "how_its_cells_were_made": "A learned potential (a NEP) cooled 6 melts of about 100 atoms (starting temperature 1200 K) at 0.7 to 2.1 K/ps, under 0.3 GPa, and another, PET-MAD, annealed them. VASP, in r²SCAN+rVV10 without spin, then relaxed each glass's atoms and volume at 0 K. The melts were cooled under a load, which was chosen to bring six trial glasses near their measured densities. So fast a quench leaves more disorder than a real glass has, and the composition may really crystallise or unmix.", "cells": 5, "density": {"method": "The volume that VASP's r²SCAN+rVV10 gave after the learned potential's quench.", "known_error": "It was about 4% under the measured density in 32 chalcogenide glasses and films.", "g_per_cm3": 3.46}, "thermal_conductivity": {"method": "Calculated by the harmonic theory of Allen and Feldman, in r²SCAN+rVV10 without spin, by our plane-wave PAW DFT code. That relaxed each cell's atoms again at its volume, to 0.003 eV/Å, and found its force constants by perturbation theory, at 300 eV and Γ. They were interpolated to 4×4×4 wavevectors, with the long-ranged forces of the Born charges. Those forces are left out in cells 3, 4 and 5, where the filled and empty levels at that k-point, which may be a defect's, lie within 0.5 eV, and the levels there are smeared by 0.05 eV. A mode's diffusivity sums its couplings to the others by the heat flux, and we gave that sum's delta function a Gaussian's standard deviation of 0.49 to 0.55 meV, which is four spacings of the lower half of the modes. The modes have Bose–Einstein statistics, and the structure is frozen at every temperature. Anharmonicity, the long free paths of sound waves, any electrons' heat and a film's interfaces are left out.", "known_error": "It usually reads low, and it failed its check on changes. For about 35 chalcogenide glasses and films at room temperature, it gave a median of about 0.75 of the measured value, and 0.6 to 1.15 for eight in ten. Most bulk selenides read about 0.7, as did Ge₂Sb₂Te₅, the best-measured film, while one laboratory's films and two Te-rich glasses mostly read high. It followed the changes among bulk Ge–Ga–Se glasses, but among like tellurides it did worse than assuming none. Other temperatures are unchecked, and many such glasses soften or crystallise below 600 K.", "numerical_tests": "In tests on about ten chalcogenide cells, another k-point moved the value at 300 K by up to 4%, and the recommended 500 eV by about 1% at most. Leaving out the Born charges' forces lowered it by 2 to 6%. VASP's force constants, with our own sum, gave 7% more in one cell. Twice the atoms moved GeSe₂'s by −1 ± 3%.", "cautions": ["Some of these results are doubtful; see the notes after them."], "at_300_k_w_per_m_k": 0.172, "its_standard_error_over_the_cells": 0.006, "by_cell_at_300_k_w_per_m_k": {"1": 0.19, "2": 0.168, "3": 0.162, "4": 0.16, "5": 0.182}, "thermal_diffusivity_at_300_k_mm2_per_s": 0.124, "by_temperature_w_per_m_k": {"100 K": 0.146, "150 K": 0.16, "200 K": 0.167, "250 K": 0.17, "300 K": 0.172, "400 K": 0.175, "500 K": 0.176, "600 K": 0.176}, "notes_on_the_results": {"cautions": ["In cells 4 and 5, some interpolated modes away from Γ are imaginary, and are left out."]}}, "minimum_thermal_conductivity": {"method": "Cahill and Pohl's formula, for comparison, with the speeds of sound from Voigt's averages of VASP's r²SCAN+rVV10 elastic constants. For those a learned potential proposed how the ions follow a strain.", "known_error": "It reads high. For about 35 chalcogenides, the value at 300 K was a median 1.3 times the measured one, and 1.1 to 2.1 for eight in ten. Such cells' Young's moduli average about 14% under the measured ones, so the speeds are probably a little low.", "longitudinal_and_transverse_speeds_km_per_s": [2.56, 1.41], "at_300_k_w_per_m_k": 0.33, "at_high_temperature_w_per_m_k": 0.33}, "thermodynamics": {"method": "Our harmonic sums over the same r²SCAN+rVV10 modes of our DFT code, at constant volume.", "known_error": "They weren't checked against measurements. They leave out anharmonicity, expansion, the glass transition and the configurational entropy.", "heat_capacity_j_per_g_k": {"100 K": 0.259, "150 K": 0.326, "200 K": 0.365, "250 K": 0.388, "300 K": 0.403, "400 K": 0.419, "500 K": 0.427, "600 K": 0.432}, "vibrational_entropy_at_300_k_j_per_k_and_mole_of_atoms": 35.3, "zero_point_energy_mev_per_atom": 35.9}, "vibrations": {"method": "Our sums over the same harmonic r²SCAN+rVV10 modes and Allen–Feldman diffusivities of our DFT code, with the cells pooled. A participation ratio is 1 where all atoms share a mode's energy equally.", "known_error": "They weren't checked against measurements. In four cells of various glasses, VASP's wavenumbers agreed within about 5 cm⁻¹ (root mean square). So small a cell describes the lowest band poorly, and overstates a localised mode's participation ratio.", "columns": ["per cent of the modes", "their mean diffusivity in mm²/s", "per cent of the conductivity at 300 K", "their mean participation ratio at Γ", "per cent of the infrared intensity at Γ, by the Born charges of cells 1 and 2"], "by_wavenumber_per_cm": {"0 to 50": [12.1, 0.348, 37.4, 0.35, 2.4], "50 to 100": [19.5, 0.178, 30.6, 0.37, 6.3], "100 to 150": [16.5, 0.108, 15.5, 0.33, 13.2], "150 to 200": [9.5, 0.054, 4.3, 0.18, 11.0], "200 to 250": [7.2, 0.031, 1.8, 0.1, 14.6], "250 to 300": [12.8, 0.064, 6.3, 0.16, 29.1], "300 to 350": [11.9, 0.045, 3.9, 0.13, 16.5], "350 to 400": [2.1, 0.01, 0.1, 0.04, 1.2], "400 to 450": [2.1, 0.001, 0.0, 0.03, 0.7], "450 to 500": [4.4, 0.003, 0.1, 0.03, 3.9], "500 to 550": [1.7, 0.001, 0.0, 0.03, 1.1], "550 to 600": [0.2, 0.0, 0.0, 0.02, 0.0], "600 to 650": [0.1, 0.0, 0.0, 0.02, 0.0]}}, "notes_on_the_results": {"remarks": ["1 of the 6 melts showed Bragg peaks at first, and ended amorphous only when cooled again, faster.", "One melt gave no relaxation. The relaxation stalled."]}, "run_times": ["r²SCAN+rVV10 relaxation, perturbation theory with a field and Allen–Feldman sums in our DFT code, 2 runs (97 to 103 atoms): 569 to 711 s each on 16 vCPUs (AMD EPYC).", "r²SCAN+rVV10 relaxation, perturbation theory and Allen–Feldman sums in our DFT code, 3 runs (97 to 103 atoms): 493 to 670 s each on 16 vCPUs (AMD EPYC)."]}